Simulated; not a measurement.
{"series": "Capture at the (+2/+1) level of v_N in wurtzite AlN, alone and with a neighbouring defect", "what_changes": "the neighbour", "about": "These values are gathered from the members' own records, and the series may have further members that aren't given here. A pair of members is compared in the methods that have both. The methods disagree on it if two put it in opposite orders, each by more than any stated margin, and it's otherwise too close to tell if one is within that margin. Signs are counted likewise. A percentage is null where the mean size is within the margin. Agreement between methods doesn't show that they're right.", "quantities": [{"quantity": "the level above the valence band, in eV", "methods_and_checks": ["DFT, in supercells of 120 to 224 sites, with the screened hybrid HSE06, r²SCAN with 1/ε∞ of exact exchange (DD-r²SCAN), the middle-range hybrid HISS and plain r²SCAN. Each has its own band edges and its own curves, along the line between the two charges' minima. A small v is a vacancy. HSE06's levels passed their lab check, missing 55 measured ones, mostly in Si, Ge and GaN, by 0.13 eV on average (10% of the gap), while HISS's and r²SCAN's failed it. HSE06's differences within a host missed by 0.14 eV, nearly their own mean size, its only three in oxides were about 0.4 eV too shallow, and no gate oxide or silicon nitride was checked."], "members": [{"member": "v_N", "HSE06": 0.94, "DD-r²SCAN": 1.54, "HISS": 1.49, "r²SCAN": 0.43}, {"member": "v_Al–v_N", "note": "Its own record has further notes.", "HSE06": 1.19, "DD-r²SCAN": 1.76, "HISS": 1.71, "r²SCAN": 0.67}, {"member": "v_N–H_i", "note": "+1 is never the stable charge. Its own record has further notes.", "HSE06": 3.46, "DD-r²SCAN": 3.96, "HISS": 4.03, "r²SCAN": 2.82}, {"member": "Li_Al–v_N", "note": "It's outside the gap in r²SCAN.", "HSE06": 0.32, "DD-r²SCAN": 0.85, "HISS": 0.77, "r²SCAN": -0.09}, {"member": "Be_Al–v_N", "HSE06": 1.59, "DD-r²SCAN": 2.05, "HISS": 2.1, "r²SCAN": 0.94}, {"member": "B_Al–v_N", "HSE06": 1.43, "DD-r²SCAN": 2.03}, {"member": "C_N–v_N", "HSE06": 1.45, "r²SCAN": 0.81}, {"member": "O_N–v_N", "note": "Its own record has further notes.", "HSE06": 3.52, "DD-r²SCAN": 4.02, "HISS": 4.11, "r²SCAN": 2.9}, {"member": "Mg_Al–v_N", "HSE06": 1.21, "DD-r²SCAN": 1.69, "HISS": 1.74, "r²SCAN": 0.57}, {"member": "Si_Al–v_N", "note": "Its own record has further notes.", "HSE06": 3.15, "DD-r²SCAN": 3.63, "HISS": 3.7, "r²SCAN": 2.52}, {"member": "S_N–v_N", "note": "Its own record has further notes.", "HSE06": 3.38, "DD-r²SCAN": 3.87, "HISS": 3.94, "r²SCAN": 2.76}, {"member": "Ca_Al–v_N", "HSE06": 1.48, "DD-r²SCAN": 1.9, "r²SCAN": 0.82}, {"member": "Sc_Al–v_N", "HSE06": 1.02, "DD-r²SCAN": 1.6, "HISS": 1.54, "r²SCAN": 0.52}, {"member": "Zn_Al–v_N", "HSE06": 1.39, "DD-r²SCAN": 1.85, "HISS": 1.9}, {"member": "Ga_Al–v_N", "HSE06": 0.85, "DD-r²SCAN": 1.42, "HISS": 1.38, "r²SCAN": 0.31}, {"member": "Ge_Al–v_N", "HSE06": 3.01, "DD-r²SCAN": 3.5, "HISS": 3.59, "r²SCAN": 2.36}, {"member": "Y_Al–v_N", "HSE06": 1.24, "DD-r²SCAN": 1.84, "HISS": 1.76, "r²SCAN": 0.76}, {"member": "Zr_Al–v_N", "note": "Its own record has further notes.", "HSE06": 2.69, "DD-r²SCAN": 3.15, "HISS": 3.18, "r²SCAN": 2.1}, {"member": "Hf_Al–v_N", "note": "Its own record has further notes.", "HSE06": 2.83, "DD-r²SCAN": 3.29, "HISS": 3.32, "r²SCAN": 2.25}]}, {"quantity": "the mean of the two charges' relaxation energies, in eV", "methods_and_checks": ["DFT, in supercells of 120 to 224 sites, with the screened hybrid HSE06, r²SCAN with 1/ε∞ of exact exchange (DD-r²SCAN), the middle-range hybrid HISS and plain r²SCAN. Each has its own band edges and its own curves, along the line between the two charges' minima. A small v is a vacancy. These missed their lab check: 20 in HSE06, mostly in GaN, were too large by 0.17 eV on average (53% of their mean), as an offset and not a factor, though changes within a host were good to 28%."], "members": [{"member": "v_N", "HSE06": 1.15, "DD-r²SCAN": 1.2, "HISS": 1.25}, {"member": "v_Al–v_N", "note": "Its own record has further notes. In HSE06, DD-r²SCAN, HISS and r²SCAN v_Al–v_N(+1) changes its electronic state on the way to the conduction band, probably as its remaining hole hops to the carrier's atom.", "HSE06": 0.67, "DD-r²SCAN": 0.8, "HISS": 0.89, "r²SCAN": 0.52}, {"member": "v_N–H_i", "note": "+1 is never the stable charge. Its own record has further notes.", "HSE06": 1.46, "DD-r²SCAN": 1.56, "HISS": 1.59, "r²SCAN": 1.46}, {"member": "Li_Al–v_N", "HSE06": 0.74, "HISS": 0.94, "r²SCAN": 0.53}, {"member": "Be_Al–v_N", "DD-r²SCAN": 1.35, "HISS": 1.39, "r²SCAN": 1.25}, {"member": "B_Al–v_N", "HSE06": 1.16, "DD-r²SCAN": 1.2, "HISS": 1.26}, {"member": "C_N–v_N", "DD-r²SCAN": 1.13, "HISS": 1.18, "r²SCAN": 1.02}, {"member": "O_N–v_N", "note": "Its own record has further notes.", "HISS": 0.99, "r²SCAN": 0.9}, {"member": "Mg_Al–v_N", "HSE06": 1.16, "DD-r²SCAN": 1.22, "HISS": 1.27, "r²SCAN": 1.1}, {"member": "Si_Al–v_N", "note": "Its own record has further notes.", "HISS": 1.0, "r²SCAN": 0.88}, {"member": "S_N–v_N", "note": "Its own record has further notes.", "HSE06": 0.9, "DD-r²SCAN": 0.94, "HISS": 0.98, "r²SCAN": 0.88}, {"member": "Ca_Al–v_N", "HSE06": 1.16, "DD-r²SCAN": 1.2, "HISS": 1.25}, {"member": "Sc_Al–v_N", "HSE06": 1.13, "DD-r²SCAN": 1.17, "HISS": 1.22, "r²SCAN": 1.07}, {"member": "Zn_Al–v_N", "HSE06": 1.18, "DD-r²SCAN": 1.22, "HISS": 1.27, "r²SCAN": 1.12}, {"member": "Ga_Al–v_N", "HSE06": 1.12, "DD-r²SCAN": 1.18, "r²SCAN": 1.05}, {"member": "Ge_Al–v_N", "HSE06": 0.98, "DD-r²SCAN": 1.04, "HISS": 1.07, "r²SCAN": 0.95}, {"member": "Y_Al–v_N", "HSE06": 1.17, "DD-r²SCAN": 1.22, "HISS": 1.26, "r²SCAN": 1.13}, {"member": "Zr_Al–v_N", "note": "Its own record has further notes.", "HSE06": 0.74, "DD-r²SCAN": 0.78, "HISS": 0.8}, {"member": "Hf_Al–v_N", "note": "Its own record has further notes.", "DD-r²SCAN": 0.76, "HISS": 0.78, "r²SCAN": 0.71}]}, {"quantity": "the classical barrier to capturing an electron, in eV, where the level is in the gap and the curves give one under 2.5", "methods_and_checks": ["DFT, in supercells of 120 to 224 sites, with the screened hybrid HSE06, r²SCAN with 1/ε∞ of exact exchange (DD-r²SCAN), the middle-range hybrid HISS and plain r²SCAN. Each has its own band edges and its own curves, along the line between the two charges' minima. A small v is a vacancy. These missed their lab check: half of 16 in HSE06 were 0.12 to 2.3 eV where the measured activation energy is under 0.09, so a high one doesn't show that the real capture is slow."], "members": [{"member": "v_N", "note": "HSE06's is over 2.5."}, {"member": "v_Al–v_N", "note": "Its own record has further notes. HSE06's is over 2.5. In HSE06 v_Al–v_N(+1) changes its electronic state on the way to the conduction band, probably as its remaining hole hops to the carrier's atom."}, {"member": "v_N–H_i", "note": "+1 is never the stable charge. Its own record has further notes. HSE06's is 0.3 to 0.4, by where the extension begins."}, {"member": "Li_Al–v_N", "note": "HSE06's is over 2.5."}, {"member": "Be_Al–v_N"}, {"member": "B_Al–v_N"}, {"member": "C_N–v_N", "note": "HSE06's is over 2.5."}, {"member": "O_N–v_N", "note": "Its own record has further notes. HSE06's, DD-r²SCAN's, HISS's and r²SCAN's rest on an extended curve."}, {"member": "Mg_Al–v_N", "note": "HSE06's is over 2.5."}, {"member": "Si_Al–v_N", "note": "Its own record has further notes. HSE06's, DD-r²SCAN's, HISS's and r²SCAN's rest on an extended curve."}, {"member": "S_N–v_N", "note": "Its own record has further notes. HSE06's, DD-r²SCAN's, HISS's and r²SCAN's rest on an extended curve."}, {"member": "Ca_Al–v_N"}, {"member": "Sc_Al–v_N", "note": "HSE06's is over 2.5."}, {"member": "Zn_Al–v_N", "note": "HSE06's is over 2.5."}, {"member": "Ga_Al–v_N", "note": "HSE06's is over 2.5."}, {"member": "Ge_Al–v_N", "note": "HSE06's, DD-r²SCAN's, HISS's and r²SCAN's rest on an extended curve."}, {"member": "Y_Al–v_N", "note": "HSE06's is over 2.5."}, {"member": "Zr_Al–v_N", "note": "Its own record has further notes. HSE06's, DD-r²SCAN's, HISS's and r²SCAN's rest on an extended curve."}, {"member": "Hf_Al–v_N", "note": "Its own record has further notes. HSE06's, DD-r²SCAN's, HISS's and r²SCAN's rest on an extended curve."}]}, {"quantity": "the classical barrier to capturing a hole, in eV, where the level is in the gap and the curves give one under 2.5", "methods_and_checks": ["DFT, in supercells of 120 to 224 sites, with the screened hybrid HSE06, r²SCAN with 1/ε∞ of exact exchange (DD-r²SCAN), the middle-range hybrid HISS and plain r²SCAN. Each has its own band edges and its own curves, along the line between the two charges' minima. A small v is a vacancy. These missed their lab check: half of 16 in HSE06 were 0.12 to 2.3 eV where the measured activation energy is under 0.09, so a high one doesn't show that the real capture is slow."], "members": [{"member": "v_N", "HSE06": 0.0, "DD-r²SCAN": 0.05, "HISS": 0.02, "r²SCAN": 0.09}, {"member": "v_Al–v_N", "note": "Its own record has further notes. HISS's rests on an extended curve. In HSE06 the carrier moves to other atoms on the way to the valence band, and the curves follow it.", "r²SCAN": 0.02}, {"member": "v_N–H_i", "note": "+1 is never the stable charge. Its own record has further notes."}, {"member": "Li_Al–v_N", "note": "DD-r²SCAN's rests on an extended curve.", "HSE06": 0.05, "DD-r²SCAN": 0.0, "HISS": 0.01}, {"member": "Be_Al–v_N", "HSE06": 0.03, "r²SCAN": 0.02}, {"member": "B_Al–v_N", "HSE06": 0.03, "r²SCAN": 0.0}, {"member": "C_N–v_N", "HSE06": 0.06, "r²SCAN": 0.01}, {"member": "O_N–v_N", "note": "Its own record has further notes."}, {"member": "Mg_Al–v_N", "HSE06": 0.0, "DD-r²SCAN": 0.07, "HISS": 0.06, "r²SCAN": 0.06}, {"member": "Si_Al–v_N", "note": "Its own record has further notes."}, {"member": "S_N–v_N", "note": "Its own record has further notes."}, {"member": "Ca_Al–v_N", "HSE06": 0.04, "r²SCAN": 0.01}, {"member": "Sc_Al–v_N", "HSE06": 0.0, "DD-r²SCAN": 0.07, "HISS": 0.03, "r²SCAN": 0.07}, {"member": "Zn_Al–v_N", "HSE06": 0.02, "r²SCAN": 0.03}, {"member": "Ga_Al–v_N", "HSE06": 0.01, "DD-r²SCAN": 0.03, "HISS": 0.01}, {"member": "Ge_Al–v_N"}, {"member": "Y_Al–v_N", "HSE06": 0.0, "HISS": 0.07, "r²SCAN": 0.03}, {"member": "Zr_Al–v_N", "note": "Its own record has further notes."}, {"member": "Hf_Al–v_N", "note": "Its own record has further notes."}]}]}